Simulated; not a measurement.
{"formula": "Zr2.5La2.5Si4", "space_group": "P4_12_12", "property": "random alloy", "of": {"alloy": "(Zr1-xLax)5Si4", "x": 0.5}, "method": {"name": "r²SCAN on a special quasirandom cell of 36 atoms, at 0 K and without the entropy of mixing", "program": "The DFT code, and icet 4.0 for the arrangement", "known_error": "We have no test on such alloys, and in our tests on eight alloys of two metals, the mixing energy missed the measured or fitted one by 17 meV per atom on average, and by 48 in Cu–Au."}, "notes": ["Zr is spread evenly over 3 kinds of site, though real atoms may prefer one."], "structure": {"cell": {"a": 7.584, "c": 14.382}, "sites": [[{"Zr": 0.5, "La": 0.5}, "4a", 0.1798, 0.1798, 0], [{"Zr": 0.5, "La": 0.5}, "8b", 0.0054, 0.6301, 0.7011], [{"Zr": 0.5, "La": 0.5}, "8b", -0.0114, 0.8646, 0.1253], ["Si", "8b", 0.0626, 0.2935, 0.8105], ["Si", "8b", 0.1635, 0.8028, 0.9418]], "relaxed_in": "r²SCAN", "starting_structure": "one between the relaxed Zr5Si4 and La5Si4, both begun in the structure of Zr5Si4, which is a calculated one from the Materials Project"}, "values": {"mixing_energy_meV_per_atom": 177.4, "interaction_parameter_eV_per_shared_site": 1.277, "formation_energy_eV_per_atom": -0.682, "net_spin_moment_μB_per_atom": 0.04, "density_g_per_cm3": 5.53, "volume_Å3_per_atom": 22.96, "volume_above_vegards_law_percent": -0.4}, "ground_state": {"method": "r²SCAN", "program": "dft", "energy_above_hull_meV_per_atom": 182}, "notes_on_the_results": {"notes": ["La5Si4 keeps this space group, but differs much from Zr5Si4 in its atoms' places or its cell's shape, and the mixing energy and Vegard's law are taken from that form.", "Among measured and predicted phases the hull is of La4Si3 (I-43d), ZrSi (Cmcm) and Zr3Si2 (P4/mbm), and lies 5 meV per atom below those end members.", "The mixing energy takes the end members on the cell's own k-points, and would be 177.2 meV per atom with them on their usual meshes. In our tests on small cells of metals, the k-points left errors of up to 4 meV per atom in the mixing energy.", "The cell's spins were started in the ferromagnetic order that was found for La5Si4. No other start was tried, so a lower state may exist, and a real alloy's spins may be disordered. The mixing energy is taken from each end member's own lowest state, which for Zr5Si4 has no moments.", "The structure is the supercell's average, in Zr5Si4's symmetry, and the atoms lie up to 0.57 Å from its sites. A learned potential took the relaxation's first steps, and DFT finished it.", "The formation energy is relative to ω-Zr (lower in r²SCAN than its usual form), double hcp La and diamond Si."]}, "run_times": {"this_property": ["The learned potential PET-MAD, first guess at the structure, which DFT may not use, 2 runs (36 atoms): 10 to 17 s each on 4 vCPUs.", "r²SCAN single point, 15 runs: from 34 s (36 atoms, 16 k-points, spin-polarised) to 3.7 min (36 atoms, 75 k-points, spin-polarised, light settings) on 4 vCPUs, summing to 23 min.", "r²SCAN single point (36 atoms, 75 k-points, spin-polarised, light settings): 88 s on 16 vCPUs (Intel Xeon).", "r²SCAN relaxation (36 atoms, 64 k-points, 4 steps): 55 s on 4 vCPUs (AMD EPYC 9R45).", "r²SCAN single point with band energies (36 atoms, 64 k-points, bands at 79 k-points): 3.5 min on 4 vCPUs (Intel Xeon 6975P-C).", "r²SCAN single point (36 atoms, 8 k-points, spin-polarised): 74 s on 4 vCPUs (AMD EPYC).", "r²SCAN single point, 17 runs: from 22 s (36 atoms, 36 k-points, light settings) to 11 min (36 atoms, 120 k-points, spin-polarised) on 16 vCPUs, summing to 45 min.", "r²SCAN relaxation, 6 runs: from 20 s (36 atoms, 16 k-points, 2 steps) to 12 min (36 atoms, 50 k-points, spin-polarised, 7 steps) on 16 vCPUs (AMD EPYC), summing to 32 min.", "r²SCAN relaxation (72 atoms, 64 k-points, spin-polarised, 2 steps): 7.7 min on 32 vCPUs (AMD EPYC).", "r²SCAN single point with band energies (36 atoms, 128 k-points, bands at 43 k-points, spin-polarised): 5.0 min on 16 vCPUs (AMD EPYC).", "The learned potential PET-OMat, relaxations of the shaken end members, with the choice of their supercell (36 atoms): 29 s on 4 vCPUs (AMD EPYC).", "icet and the learned potential PET-OMat, search for a special quasirandom structure, and its relaxation to start DFT from (36 atoms): 39 s on 4 vCPUs (AMD EPYC).", "Together these used 28 vCPU-hours.", "Its runs, timed or not, include those on its pure end members."]}}